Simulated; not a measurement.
{"material": "amorphous SiO₂/largely crystalline HfO₂ with an oxide layer of 75% Sn and 25% Ce", "family": "dipole layers between amorphous silica and largely crystalline hafnia", "design": {"dopant": "Sn", "codopant": "Ce", "share": 25}, "added_cations_1e14_per_cm2": {"Ce": 1.81, "Sn": 5.44}, "method": "Learned potentials made this structure. NEP89 quenched the two films, and PET-MAD relaxed them, and then, with every mass set to 25 u, melted the middle of the stack at 5000 K, held it at 3200 K for 4.5 ps, cooled it to 1400 K in 9 ps and then to 100 K, and relaxed it. r²SCAN at 500 eV (PAW, Γ point, dipole correction) then relaxed it for up to 12 steps, towards 0.12 eV/Å. Atoms tagged 0 stayed where the potentials put them, and those tagged 2 moved as one body. The undoped stacks' and crystalline oxides' values were calculated beforehand in the DFT code, with the same PAW files. A threshold shift is the vacuum step of a blank, which is the same stack with a layer of HfO₂, less this stack's.", "check_against_measurements": "This method missed its check: for six elements, differences between mean shifts were 0.32 V off, where 0.25 was allowed and predicting no change gives 0.44. That supports a large change's direction, and not its size. The other quantities are unchecked. No measured shift was compared for Ce. No measured shift was compared for Sn.", "limits": "There is no silicon channel, gate metal or fixed charge, and the layer was put at the interface by hand. The potentials have no explicit long-range electrostatics. PET-MAD's energies favour large dipoles more than r²SCAN's do, so it probably exaggerates differences between layers. The slab's free faces can set its gap. The melt's height is fixed by an assumed volume for each oxide, which the added thickness mostly repeats.", "note": "This is one small glass. Its step scatters from glass to glass by 0.6 to 1.2 V, depending on the layer, so only the mean of many is a prediction. A state's shares are as the DFT code divides it among the atoms, and another division would give other shares.", "zero_of_the_shifts": "The blank only adds HfO₂ to HfO₂, which should shift nothing, yet its vacuum step lies 0.26 ± 0.05 V from that of the stack with no layer, for an unknown cause. So the zero of these shifts is unsure by about that much, and those from the blank were mostly more negative than the measured ones. This layer's mean shift is negative from the blank and positive from the stack with no layer, so the calculation doesn't show which way it moves a threshold.", "threshold_shift_of_all_cells_V": {"mean": -0.17, "standard_error": 0.061, "cells": 120, "mean_from_the_stack_with_no_layer": 0.108}, "r2SCAN": {"vacuum_step_hafnia_less_silica_eV": -2.355, "slab_gap_eV": 1.561, "highest_filled_state_shares": {"Si": 0.03, "O": 0.96, "Hf": 0.0, "Sn": 0.01, "Ce": 0.0}, "lowest_empty_state_shares": {"Si": 0.0, "O": 0.06, "Hf": 0.0, "Sn": 0.0, "Ce": 0.94}, "threshold_shift_V": 0.503, "largest_force_left_eV_per_angstrom": 0.083, "dopants": {"Ce": {"effective_coordination_number": 5.92, "oxygen_bond_angstrom": 2.279, "share_of_its_oxygens_on_Si": 0.09, "share_of_its_oxygens_on_Hf": 0.91}, "Sn": {"effective_coordination_number": 4.61, "oxygen_bond_angstrom": 2.001, "share_of_its_oxygens_on_Si": 0.52, "share_of_its_oxygens_on_Hf": 0.4}}, "Si_O_Si_bridges": 40, "oxygens_on_one_Si": 16, "O_O_bonds": 0}, "structure_from_the_learned_potentials": {"cell_angstrom": [10.5, 10.5, 29.0], "elements": "Si Si Si O O O O O Si O O O O O O O O O Si O Si O O O Si O O O O O Si O Si O O Si Si O Si Si Si O O O Si O O O Si O O Si O Si Si O O O O O O O O Si O O O Si Si O Si Si Hf O O Hf Hf O Hf O O O O O O Hf O Hf O Hf Hf O O Hf Hf O O O O Hf O O Hf O O O O Hf Hf Hf O Hf O O O O O Hf O O O O O Hf O Hf Hf O Hf O O O Hf O Hf O O O O O Hf O O O O Sn O O O O Sn O O O O O O O O Sn Sn Sn O Ce Sn O O Ce", "tags": "101000110010010110110100101010110101100011110110011011010001100101011000122122212221121222221212122211121121112211112121112121221111222221211121111111111111111111111111", "positions_angstrom": [[6.416, 6.885, 15.193], [5.356, 6.507, 5.642], [5.53, 1.628, 9.009], [4.18, 5.397, 5.481], [1.628, 4.806, 5.409], [1.114, 8.47, 7.576], [4.233, 5.11, 9.977], [5.007, 9.039, 11.826], [8.049, 5.33, 5.854], [6.78, 2.412, 8.306], [0.523, 2.481, 12.306], [6.089, 2.103, 5.79], [2.906, 4.525, 7.705], [9.878, 1.012, 20.244], [0.042, 10.028, 5.777], [8.757, 3.317, 11.35], [6.56, 8.022, 16.392], [6.75, 5.894, 5.048], [3.079, 5.553, 8.937], [4.829, 2.436, 10.207], [1.043, 8.726, 5.984], [5.494, 8.183, 9.506], [2.514, 9.02, 5.424], [9.442, 9.755, 8.11], [0.428, 1.832, 9.287], [4.476, 9.098, 7.328], [1.945, 10.133, 11.986], [7.927, 3.803, 6.362], [10.325, 8.609, 12.468], [8.487, 1.21, 6.559], [9.683, 4.31, 10.468], [1.902, 1.448, 9.824], [0.017, 8.71, 8.734], [10.425, 5.358, 11.468], [3.513, 2.834, 5.768], [1.53, 4.014, 16.065], [9.581, 1.983, 11.754], [0.571, 7.324, 5.323], [4.574, 1.642, 6.141], [4.758, 7.742, 8.162], [2.731, 0.634, 10.923], [9.859, 1.139, 10.354], [6.107, 0.243, 9.707], [3.214, 1.751, 12.099], [0.358, 5.767, 5.762], [0.198, 3.41, 9.538], [0.817, 9.139, 10.041], [5.62, 6.753, 7.224], [9.351, 6.058, 8.288], [1.693, 5.677, 9.74], [8.769, 5.045, 9.38], [4.083, 9.208, 5.747], [7.364, 9.496, 12.329], [1.498, 5.766, 11.342], [9.804, 0.37, 6.981], [9.681, 7.397, 9.11], [4.896, 7.964, 5.023], [0.142, 5.61, 7.383], [4.504, 1.344, 7.746], [8.882, 1.192, 12.945], [4.886, 3.904, 13.225], [0.369, 1.413, 7.686], [4.37, 0.25, 5.323], [6.033, 8.977, 13.065], [9.456, 5.36, 5.027], [1.859, 7.315, 11.76], [3.315, 7.041, 8.328], [1.135, 8.751, 11.576], [5.171, 9.552, 10.304], [8.207, 6.273, 7.174], [3.06, 4.377, 6.082], [7.349, 2.369, 6.77], [6.437, 7.523, 18.532], [9.931, 5.115, 23.921], [6.435, 7.922, 23.976], [8.106, 10.219, 19.934], [1.185, 9.073, 23.546], [9.933, 10.365, 23.922], [8.182, 3.822, 23.55], [2.952, 1.051, 16.612], [1.183, 7.603, 22.155], [1.182, 5.079, 21.963], [2.932, 5.115, 23.917], [2.415, 4.699, 12.129], [2.751, 5.093, 16.191], [2.933, 1.239, 22.447], [9.885, 6.226, 20.3], [8.185, 9.072, 23.55], [6.43, 2.672, 23.977], [6.432, 1.236, 22.452], [1.183, 3.823, 23.545], [8.181, 2.352, 22.164], [2.738, 3.63, 19.913], [2.934, 6.489, 22.447], [8.158, 4.831, 19.855], [4.692, 10.328, 21.964], [8.226, 8.909, 18.227], [2.934, 7.925, 23.972], [4.688, 5.079, 21.965], [4.684, 3.823, 23.547], [1.206, 0.943, 18.466], [2.991, 6.135, 20.278], [1.183, 10.0, 19.894], [8.184, 7.602, 22.161], [4.945, 6.252, 15.385], [0.914, 8.918, 18.021], [8.182, 5.076, 21.967], [6.312, 2.542, 17.685], [1.213, 4.913, 19.899], [3.032, 2.122, 18.517], [4.686, 7.603, 22.159], [9.931, 1.237, 22.45], [4.865, 1.014, 18.317], [4.496, 3.495, 18.222], [9.98, 3.725, 19.681], [6.445, 6.15, 20.308], [8.182, 10.327, 21.967], [1.352, 10.371, 16.521], [6.432, 5.113, 23.924], [8.059, 1.134, 18.415], [9.929, 0.759, 16.716], [2.908, 8.948, 19.796], [1.182, 10.328, 21.963], [8.239, 10.173, 16.64], [9.936, 7.924, 23.973], [4.764, 10.132, 19.862], [4.687, 9.073, 23.548], [1.181, 2.352, 22.156], [9.895, 2.101, 18.392], [4.837, 6.244, 18.318], [6.418, 0.855, 20.423], [6.581, 3.671, 19.506], [6.434, 6.486, 22.451], [4.684, 2.354, 22.158], [9.932, 6.488, 22.449], [6.434, 10.363, 23.926], [2.934, 10.366, 23.916], [6.46, 8.868, 20.049], [2.931, 2.675, 23.971], [8.07, 6.157, 18.323], [4.665, 4.841, 19.774], [4.844, 8.875, 18.134], [9.934, 2.674, 23.974], [9.926, 8.932, 20.104], [0.072, 4.414, 15.526], [4.065, 3.77, 11.458], [8.837, 9.283, 15.049], [3.038, 0.961, 20.267], [8.46, 3.555, 17.476], [6.632, 0.772, 16.356], [4.356, 4.41, 15.058], [9.847, 7.02, 16.671], [6.426, 7.548, 13.712], [7.52, 5.701, 15.256], [1.145, 6.22, 18.402], [5.333, 9.869, 14.226], [2.345, 3.106, 14.878], [2.835, 8.906, 16.278], [1.316, 3.248, 17.52], [1.783, 1.738, 13.554], [9.928, 7.521, 18.589], [8.996, 5.262, 16.434], [5.661, 3.267, 15.991], [4.724, 10.132, 16.202], [9.036, 9.785, 13.227], [3.691, 10.188, 10.067], [1.08, 0.255, 14.565], [2.933, 7.448, 18.012]]}, "structure_after_r2SCAN": {"cell_angstrom": [10.5, 10.5, 29.0], "elements": "Si Si Si O O O O O Si O O O O O O O O O Si O Si O O O Si O O O O O Si O Si O O Si Si O Si Si Si O O O Si O O O Si O O Si O Si Si O O O O O O O O Si O O O Si Si O Si Si Hf O O Hf Hf O Hf O O O O O O Hf O Hf O Hf Hf O O Hf Hf O O O O Hf O O Hf O O O O Hf Hf Hf O Hf O O O O O Hf O O O O O Hf O Hf Hf O Hf O O O Hf O Hf O O O O O Hf O O O O Sn O O O O Sn O O O O O O O O Sn Sn Sn O Ce Sn O O Ce", "tags": "101000110010010110110100101010110101100011110110011011010001100101011000122122212221121222221212122211121121112211112121112121221111222221211121111111111111111111111111", "positions_angstrom": [[6.496, 6.766, 15.171], [5.356, 6.507, 5.642], [5.534, 1.619, 9.002], [4.18, 5.397, 5.481], [1.628, 4.806, 5.409], [1.114, 8.47, 7.576], [4.252, 5.106, 9.977], [5.026, 8.989, 11.831], [8.049, 5.33, 5.854], [6.78, 2.412, 8.306], [0.544, 2.475, 12.374], [6.089, 2.103, 5.79], [2.906, 4.525, 7.705], [9.992, 0.801, 20.268], [0.042, 10.028, 5.777], [8.802, 3.303, 11.381], [6.648, 7.865, 16.4], [6.75, 5.894, 5.048], [3.091, 5.549, 8.934], [4.84, 2.423, 10.21], [1.043, 8.726, 5.984], [5.498, 8.166, 9.508], [2.514, 9.02, 5.424], [9.442, 9.755, 8.11], [0.45, 1.83, 9.286], [4.476, 9.098, 7.328], [1.938, 10.132, 11.982], [7.927, 3.803, 6.362], [10.348, 8.565, 12.468], [8.487, 1.21, 6.559], [9.708, 4.309, 10.484], [1.924, 1.444, 9.82], [0.017, 8.71, 8.734], [10.457, 5.345, 11.492], [3.513, 2.834, 5.768], [1.616, 3.876, 16.1], [9.622, 1.965, 11.772], [0.571, 7.324, 5.323], [4.574, 1.642, 6.141], [4.758, 7.742, 8.162], [2.745, 0.62, 10.915], [9.902, 1.13, 10.373], [6.102, 0.232, 9.714], [3.24, 1.721, 12.097], [0.358, 5.767, 5.762], [0.226, 3.404, 9.562], [0.828, 9.126, 10.043], [5.62, 6.753, 7.224], [9.351, 6.058, 8.288], [1.713, 5.666, 9.75], [8.792, 5.043, 9.398], [4.083, 9.208, 5.747], [7.378, 9.449, 12.317], [1.528, 5.751, 11.35], [9.804, 0.37, 6.981], [9.68, 7.397, 9.11], [4.896, 7.964, 5.023], [0.142, 5.61, 7.383], [4.504, 1.344, 7.746], [8.938, 1.14, 12.957], [4.921, 3.872, 13.223], [0.369, 1.413, 7.686], [4.37, 0.25, 5.323], [6.064, 8.892, 13.054], [9.456, 5.36, 5.027], [1.89, 7.303, 11.766], [3.315, 7.041, 8.328], [1.153, 8.728, 11.568], [5.181, 9.531, 10.307], [8.207, 6.273, 7.174], [3.06, 4.377, 6.082], [7.349, 2.369, 6.77], [6.526, 7.346, 18.541], [10.031, 4.875, 23.949], [6.534, 7.682, 24.004], [8.205, 10.029, 19.955], [1.284, 8.833, 23.573], [10.033, 10.125, 23.95], [8.282, 3.582, 23.578], [3.058, 0.895, 16.641], [1.283, 7.363, 22.182], [1.281, 4.839, 21.991], [3.031, 4.875, 23.944], [2.449, 4.683, 12.136], [2.834, 4.956, 16.249], [3.033, 1.0, 22.474], [9.973, 6.024, 20.322], [8.285, 8.832, 23.577], [6.53, 2.432, 24.005], [6.532, 0.996, 22.48], [1.282, 3.583, 23.572], [8.28, 2.112, 22.191], [2.82, 3.431, 19.943], [3.033, 6.249, 22.474], [8.251, 4.644, 19.871], [4.791, 10.088, 21.992], [8.333, 8.746, 18.24], [3.034, 7.685, 24.0], [4.788, 4.84, 21.993], [4.783, 3.583, 23.575], [1.307, 0.786, 18.493], [3.081, 5.931, 20.305], [1.261, 9.819, 19.909], [8.283, 7.362, 22.188], [5.028, 6.12, 15.376], [0.984, 8.763, 18.039], [8.282, 4.836, 21.994], [6.408, 2.389, 17.696], [1.306, 4.721, 19.924], [3.132, 1.946, 18.552], [4.785, 7.364, 22.186], [10.03, 0.997, 22.477], [4.961, 0.852, 18.35], [4.595, 3.33, 18.256], [10.072, 3.535, 19.707], [6.544, 5.954, 20.331], [8.282, 10.087, 21.995], [1.455, 10.231, 16.528], [6.532, 4.873, 23.951], [8.166, 0.977, 18.456], [10.026, 0.596, 16.744], [2.988, 8.754, 19.785], [1.281, 10.088, 21.99], [8.341, 10.024, 16.66], [10.036, 7.685, 24.0], [4.865, 9.948, 19.88], [4.786, 8.833, 23.575], [1.28, 2.112, 22.183], [9.992, 1.931, 18.417], [4.92, 6.08, 18.356], [6.517, 0.654, 20.442], [6.678, 3.484, 19.533], [6.534, 6.247, 22.478], [4.783, 2.114, 22.185], [10.032, 6.248, 22.476], [6.533, 10.123, 23.953], [3.034, 10.126, 23.943], [6.564, 8.671, 20.066], [3.031, 2.435, 23.998], [8.164, 5.985, 18.336], [4.761, 4.661, 19.801], [4.945, 8.71, 18.152], [10.033, 2.435, 24.002], [10.022, 8.725, 20.134], [0.152, 4.262, 15.562], [4.092, 3.766, 11.45], [8.868, 9.197, 15.019], [3.136, 0.754, 20.293], [8.538, 3.407, 17.492], [6.726, 0.614, 16.409], [4.428, 4.278, 15.086], [9.936, 6.862, 16.683], [6.481, 7.466, 13.704], [7.617, 5.591, 15.226], [1.239, 6.056, 18.441], [5.392, 9.765, 14.249], [2.426, 2.98, 14.909], [2.927, 8.764, 16.318], [1.406, 3.09, 17.543], [1.819, 1.656, 13.546], [10.026, 7.343, 18.601], [9.064, 5.118, 16.428], [5.735, 3.121, 16.008], [4.814, 9.98, 16.238], [9.048, 9.733, 13.201], [3.694, 10.154, 10.081], [1.19, 0.162, 14.593], [3.017, 7.286, 18.023]]}, "run_times": ["melt and quench of 2 cells with the learned potential PET-MAD, 64 runs (168 atoms): 2,030 to 7,468 s each on 4 vCPUs (AMD EPYC, Intel Xeon).", "r²SCAN relaxation, 128 runs (168 atoms): 374 to 7,427 s each on 16 vCPUs (AMD EPYC, Intel Xeon).", "HSE06 single point, 3 runs (168 atoms): 549 to 1,929 s each on 16 vCPUs (AMD EPYC, Intel Xeon)."]}